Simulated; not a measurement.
{"material": "Bi(0001) on Ta₂C(01−12) (anti-CdI₂ structure)", "family": "metal films on conducting carbides and nitrides", "design": {"metal": "Bi(0001)", "substrate": "Ta2C(01-12)"}, "interface": "Bi(0001) on Ta₂C(01−12) (anti-CdI₂ structure)", "metal_structure": "α-arsenic", "model": "A clean film on a clean face, at 0 K. It is strained to a common cell with at least six of its atoms to a layer, and never to a smaller one or a multiple of that, even where the two lattices match, so it usually meets the face at many different sites. The work of adhesion is the work to part them, or twice the metal's surface energy if that is less. The contact angle follows from it by the Young–Dupré equation.", "method": "r²SCAN+rVV10 with PAW at 450 eV, in the DFT code. The learned potential PET-MAD searched for the face's reconstruction and the film's placing, and DFT relaxed the lowest that it found, with the ceramic's lower half held and the film's outer layers rigid. There is no dipole correction. Each material's crystal and surface energy, and an insulator's band edges, were calculated once beforehand, and aren't among this design's timed runs.", "check_against_measurements": {"summary": "The work of adhesion was compared with published wetting, mostly read at second hand (Samsonov 1980, Xiao 1996, Nicholas 1998, Frage 2002, and others). Nearly all is of liquid drops, whose works were divided by 0.78, the median ratio of the liquids' measured tensions to the calculated surface energies. Only six pairs on these crystals were scored, too few for a verdict. Changes between Ag, Cu, Co and Ni on TiN were 0.89 J/m² off, against 1.68 for predicting none. The one change of substrate was 2.7 J/m² off, against a single doubtful angle for Co on ZrN, so the least change is supported only for a change of metal. On TiN and TiC, Ag, Cu, Co and Sn came out 0.5 to 1.2 J/m² too high. Pairs that reacted in the laboratory or were disputed were left out, though some are allowed here, such as Co on TiC. The angle was not scored, and the height is unchecked. Those six are all on the rock salt structure. Two that were found later, Cu on Mo₂C and Ag on Ti₂SnC, were missed by 0.1 and 0.2 J/m². The second was calculated to wet fully, so its value is just twice silver's surface energy. The other structures are unchecked, as are films of Sb, Bi and compounds.", "properties": {"work of adhesion": {"bar": "missed, with an error in a change of 1.30 J/m² where at most 0.45 was allowed, on 4 independent changes where 8 were needed", "least_change_taken_as_resolved": "1.5 J/m²"}}}, "warnings": ["There is no spin–orbit coupling, which weakens the bonds of metallic bismuth, and lowers the conduction edge of a compound of lead or bismuth."], "caution": "Some of these results are doubtful; see the notes after them.", "work_of_adhesion_J_per_m2": 0.62, "work_to_part_J_per_m2": 2.05, "work_to_part_before_sides_relax_J_per_m2": 3.47, "work_to_part_by_PET_MAD_J_per_m2": 1.75, "contact_angle_degrees": 0, "metal_surface_energy_J_per_m2": 0.31, "ceramic_surface_energy_mean_of_both_faces_J_per_m2": 3.46, "first_layer_above_highest_ceramic_atom_angstrom": 1.58, "first_layer_to_nearest_ceramic_atom": {"Bi–Ta": {"least_angstrom": 2.91, "mean_angstrom": 3.01}, "Bi–C": {"least_angstrom": 2.4, "mean_angstrom": 3.37}}, "in_the_top_angstrom_of_a_cell_of_the_bare_face": "2 Ta and 1 C", "area_angstrom2": 135.8, "film_principal_strains": [0.0171, -0.0569], "angle_as_laid_between_film_shortest_in_plane_bond_and_face_shortest_repeat_degrees": 25.2, "k_mesh": [3, 2, 1], "crystals": ["Ta₂C is indexed in P-3m1, with a = 3.103 Å, c = 4.933 Å, as DFT relaxed it. It started from the Crystallography Open Database's entry 8101059, which PET-MAD relaxed first.", "Bi is indexed in R-3m, with a = 4.521 Å, c = 12.034 Å, as DFT relaxed it. It started from the Crystallography Open Database's entry 9009658, which PET-MAD relaxed first."], "structure_relaxed_by_PET_MAD": {"cell_angstrom": [[3.103, 7.295, 0.0], [-15.514, 7.295, 0.0], [0.0, 0.0, 32.048]], "elements": ["Ta", "Ta", "Ta", "Ta", "Ta", "Ta", "C", "C", "C", "C", "C", "C", "Ta", "Ta", "Ta", "Ta", "Ta", "Ta", "Ta", "Ta", "Ta", "Ta", "Ta", "Ta", "C", "C", "C", "C", "C", "C", "Ta", "Ta", "Ta", "Ta", "Ta", "Ta", "Ta", "Ta", "Ta", "Ta", "Ta", "Ta", "C", "C", "C", "C", "C", "C", "Ta", "Ta", "Ta", "Ta", "Ta", "Ta", "Ta", "Ta", "Ta", "Ta", "Ta", "Ta", "C", "C", "C", "C", "C", "C", "Ta", "Ta", "Ta", "Ta", "Ta", "Ta", "Ta", "Ta", "Ta", "Ta", "Ta", "Ta", "C", "C", "C", "C", "C", "C", "Ta", "Ta", "Ta", "Ta", "Ta", "Ta", "Bi", "Bi", "Bi", "Bi", "Bi", "Bi", "Bi", "Bi", "Bi", "Bi", "Bi", "Bi", "Bi", "Bi", "Bi", "Bi", "Bi", "Bi", "Bi", "Bi", "Bi", "Bi", "Bi", "Bi", "Bi", "Bi", "Bi", "Bi", "Bi", "Bi", "Bi", "Bi", "Bi", "Bi", "Bi", "Bi", "Bi", "Bi", "Bi", "Bi", "Bi", "Bi", "Bi", "Bi", "Bi", "Bi", "Bi", "Bi"], "positions_angstrom": [[-10.859, 12.717, 5.5], [-10.859, 5.422, 5.5], [-7.756, 5.422, 5.5], [-4.653, 5.422, 5.5], [1.553, 5.422, 5.5], [-1.55, 5.422, 5.5], [-12.41, 11.224, 5.597], [-9.307, 11.224, 5.597], [-6.204, 11.224, 5.597], [-6.204, 3.929, 5.597], [0.001, 3.929, 5.597], [-3.102, 3.929, 5.597], [-10.858, 9.789, 6.101], [-7.756, 9.789, 6.101], [-4.653, 9.789, 6.101], [-4.653, 2.494, 6.101], [-13.961, 9.789, 6.101], [-1.55, 2.494, 6.101], [-12.411, 7.457, 7.158], [-9.308, 7.457, 7.158], [-6.205, 7.457, 7.158], [-3.102, 7.457, 7.158], [0.001, 0.162, 7.158], [0.001, 7.457, 7.158], [-10.859, 13.24, 7.527], [-10.859, 5.945, 7.527], [-7.756, 5.945, 7.527], [-4.653, 5.945, 7.527], [1.552, 5.945, 7.527], [-1.551, 5.945, 7.527], [-12.41, 11.744, 7.847], [-9.308, 11.744, 7.847], [-9.308, 4.449, 7.847], [-6.205, 4.449, 7.847], [0.001, 4.449, 7.847], [-3.102, 4.449, 7.847], [-10.86, 9.426, 8.99], [-7.757, 9.426, 8.99], [-4.654, 9.426, 8.99], [-1.551, 9.426, 8.99], [-13.963, 9.426, 8.99], [-1.551, 2.131, 8.99], [-12.411, 7.919, 9.308], [-9.308, 7.919, 9.308], [-6.206, 7.919, 9.308], [-3.103, 7.919, 9.308], [0.0, 0.624, 9.308], [0.0, 7.919, 9.308], [-10.855, 13.718, 9.654], [-10.864, 6.418, 9.643], [-7.755, 6.415, 9.639], [-4.659, 6.416, 9.651], [1.554, 6.422, 9.653], [-1.552, 6.416, 9.656], [-12.402, 11.411, 10.8], [-9.307, 11.402, 10.812], [-6.213, 11.382, 10.772], [-6.206, 4.091, 10.796], [-0.001, 4.128, 10.808], [-3.107, 4.112, 10.821], [-10.853, 9.921, 11.149], [-7.766, 9.902, 11.147], [-4.659, 9.895, 11.148], [-4.654, 2.611, 11.166], [-13.954, 9.924, 11.136], [-1.548, 2.625, 11.146], [-12.398, 8.417, 11.461], [-9.315, 8.399, 11.438], [-6.227, 8.398, 11.448], [-3.106, 8.396, 11.443], [0.001, 1.12, 11.445], [0.002, 8.408, 11.452], [-10.814, 13.396, 12.692], [-10.852, 6.068, 12.605], [-7.785, 6.04, 12.572], [-4.676, 6.046, 12.65], [1.568, 6.094, 12.708], [-1.551, 6.053, 12.744], [-12.363, 11.959, 12.938], [-9.283, 11.957, 12.998], [-9.33, 4.607, 12.899], [-6.247, 4.626, 12.99], [0.037, 4.65, 12.967], [-3.132, 4.636, 13.026], [-10.81, 10.47, 13.246], [-7.75, 10.463, 13.257], [-4.682, 10.465, 13.223], [-4.684, 3.193, 13.25], [-13.967, 10.478, 13.199], [-1.555, 3.208, 13.222], [-3.076, 0.857, 14.565], [-0.719, 4.585, 15.856], [-5.491, 3.993, 16.351], [-3.178, 8.048, 14.502], [-9.324, 6.324, 15.208], [-6.424, 7.904, 14.441], [-12.15, 8.079, 14.505], [-9.179, 10.547, 16.005], [-2.861, 3.755, 17.922], [-1.627, 6.541, 18.155], [-6.197, 6.624, 18.102], [-3.819, 8.679, 18.144], [-8.96, 7.97, 17.71], [-6.004, 10.786, 16.053], [0.113, 0.904, 14.54], [-12.515, 11.93, 15.368], [-0.022, 4.679, 20.924], [0.366, 0.119, 20.924], [-3.9, 6.502, 20.924], [-3.512, 1.943, 20.924], [-7.778, 8.326, 20.924], [-7.391, 3.767, 20.924], [-11.657, 10.15, 20.924], [-11.269, 5.59, 20.924], [-1.056, 2.247, 22.536], [2.435, 4.982, 22.536], [-4.934, 4.071, 22.536], [-1.444, 6.806, 22.536], [-8.813, 5.894, 22.536], [-5.322, 8.63, 22.536], [-12.691, 7.718, 22.536], [-9.201, 10.454, 22.536], [-2.478, 4.375, 24.935], [1.013, 7.11, 24.935], [-6.356, 6.198, 24.935], [-2.866, 8.934, 24.935], [-10.235, 8.022, 24.935], [-6.744, 10.758, 24.935], [1.401, 2.551, 24.935], [-10.623, 12.581, 24.935], [-0.022, 4.679, 26.548], [0.366, 0.119, 26.548], [-3.9, 6.502, 26.548], [-3.512, 1.943, 26.548], [-7.778, 8.326, 26.548], [-7.391, 3.767, 26.548], [-11.657, 10.15, 26.548], [-11.269, 5.59, 26.548]]}, "structure_relaxed_by_DFT": {"cell_angstrom": [[3.103, 7.295, 0.0], [-15.514, 7.295, 0.0], [0.0, 0.0, 32.048]], "elements": ["Ta", "Ta", "Ta", "Ta", "Ta", "Ta", "C", "C", "C", "C", "C", "C", "Ta", "Ta", "Ta", "Ta", "Ta", "Ta", "Ta", "Ta", "Ta", "Ta", "Ta", "Ta", "C", "C", "C", "C", "C", "C", "Ta", "Ta", "Ta", "Ta", "Ta", "Ta", "Ta", "Ta", "Ta", "Ta", "Ta", "Ta", "C", "C", "C", "C", "C", "C", "Ta", "Ta", "Ta", "Ta", "Ta", "Ta", "Ta", "Ta", "Ta", "Ta", "Ta", "Ta", "C", "C", "C", "C", "C", "C", "Ta", "Ta", "Ta", "Ta", "Ta", "Ta", "Ta", "Ta", "Ta", "Ta", "Ta", "Ta", "C", "C", "C", "C", "C", "C", "Ta", "Ta", "Ta", "Ta", "Ta", "Ta", "Bi", "Bi", "Bi", "Bi", "Bi", "Bi", "Bi", "Bi", "Bi", "Bi", "Bi", "Bi", "Bi", "Bi", "Bi", "Bi", "Bi", "Bi", "Bi", "Bi", "Bi", "Bi", "Bi", "Bi", "Bi", "Bi", "Bi", "Bi", "Bi", "Bi", "Bi", "Bi", "Bi", "Bi", "Bi", "Bi", "Bi", "Bi", "Bi", "Bi", "Bi", "Bi", "Bi", "Bi", "Bi", "Bi", "Bi", "Bi"], "positions_angstrom": [[-10.859, 12.717, 5.5], [-10.859, 5.422, 5.5], [-7.756, 5.422, 5.5], [-4.653, 5.422, 5.5], [1.553, 5.422, 5.5], [-1.55, 5.422, 5.5], [-12.41, 11.224, 5.597], [-9.307, 11.224, 5.597], [-6.204, 11.224, 5.597], [-6.204, 3.929, 5.597], [0.001, 3.929, 5.597], [-3.102, 3.929, 5.597], [-10.858, 9.789, 6.101], [-7.756, 9.789, 6.101], [-4.653, 9.789, 6.101], [-4.653, 2.494, 6.101], [-13.961, 9.789, 6.101], [-1.55, 2.494, 6.101], [-12.411, 7.457, 7.158], [-9.308, 7.457, 7.158], [-6.205, 7.457, 7.158], [-3.102, 7.457, 7.158], [0.001, 0.162, 7.158], [0.001, 7.457, 7.158], [-10.859, 13.24, 7.527], [-10.859, 5.945, 7.527], [-7.756, 5.945, 7.527], [-4.653, 5.945, 7.527], [1.552, 5.945, 7.527], [-1.551, 5.945, 7.527], [-12.41, 11.744, 7.847], [-9.308, 11.744, 7.847], [-9.308, 4.449, 7.847], [-6.205, 4.449, 7.847], [0.001, 4.449, 7.847], [-3.102, 4.449, 7.847], [-10.86, 9.426, 8.99], [-7.757, 9.426, 8.99], [-4.654, 9.426, 8.99], [-1.551, 9.426, 8.99], [-13.963, 9.426, 8.99], [-1.551, 2.131, 8.99], [-12.411, 7.919, 9.308], [-9.308, 7.919, 9.308], [-6.206, 7.919, 9.308], [-3.103, 7.919, 9.308], [0.0, 0.624, 9.308], [0.0, 7.919, 9.308], [-10.856, 13.713, 9.633], [-10.86, 6.414, 9.612], [-7.757, 6.41, 9.607], [-4.659, 6.406, 9.62], [1.557, 6.415, 9.632], [-1.552, 6.409, 9.63], [-12.406, 11.414, 10.776], [-9.31, 11.405, 10.771], [-6.212, 11.397, 10.75], [-6.21, 4.098, 10.771], [-0.019, 4.125, 10.773], [-3.124, 4.121, 10.787], [-10.86, 9.925, 11.118], [-7.763, 9.913, 11.119], [-4.668, 9.898, 11.124], [-4.665, 2.614, 11.126], [-13.958, 9.926, 11.128], [-1.561, 2.624, 11.118], [-12.395, 8.4, 11.416], [-9.304, 8.386, 11.432], [-6.224, 8.39, 11.409], [-3.119, 8.382, 11.405], [-0.003, 1.098, 11.427], [-0.009, 8.393, 11.418], [-10.825, 13.398, 12.654], [-10.852, 6.084, 12.576], [-7.796, 6.034, 12.544], [-4.689, 6.059, 12.616], [1.552, 6.101, 12.64], [-1.57, 6.077, 12.705], [-12.38, 11.93, 12.897], [-9.284, 11.932, 12.917], [-9.337, 4.582, 12.85], [-6.254, 4.594, 12.953], [0.015, 4.629, 12.906], [-3.149, 4.611, 12.967], [-10.807, 10.437, 13.207], [-7.762, 10.452, 13.225], [-4.708, 10.435, 13.218], [-4.694, 3.158, 13.223], [-13.975, 10.465, 13.188], [-1.571, 3.19, 13.188], [-3.109, 0.876, 14.51], [-0.666, 4.49, 15.721], [-5.346, 4.053, 16.214], [-3.24, 8.038, 14.442], [-9.372, 6.23, 15.123], [-6.503, 7.881, 14.382], [-12.189, 8.071, 14.447], [-9.236, 10.576, 15.917], [-2.774, 4.104, 17.92], [-1.183, 6.756, 17.801], [-6.13, 6.777, 17.695], [-3.466, 8.851, 17.847], [-9.127, 7.965, 17.501], [-5.96, 10.698, 16.026], [0.073, 0.901, 14.51], [-12.403, 12.047, 15.29], [0.011, 4.709, 20.434], [0.398, 0.15, 20.434], [-3.868, 6.532, 20.434], [-3.48, 1.973, 20.434], [-7.746, 8.356, 20.434], [-7.359, 3.797, 20.434], [-11.625, 10.18, 20.434], [-11.237, 5.621, 20.434], [-1.024, 2.277, 22.047], [2.467, 5.013, 22.047], [-4.902, 4.101, 22.047], [-1.412, 6.836, 22.047], [-8.781, 5.925, 22.047], [-5.29, 8.66, 22.047], [-12.659, 7.748, 22.047], [-9.169, 10.484, 22.047], [-2.446, 4.405, 24.446], [1.045, 7.14, 24.446], [-6.324, 6.228, 24.446], [-2.834, 8.964, 24.446], [-10.203, 8.052, 24.446], [-6.712, 10.788, 24.446], [1.433, 2.581, 24.446], [-10.591, 12.612, 24.446], [0.011, 4.709, 26.058], [0.398, 0.15, 26.058], [-3.868, 6.532, 26.058], [-3.48, 1.973, 26.058], [-7.746, 8.356, 26.058], [-7.359, 3.797, 26.058], [-11.625, 10.18, 26.058], [-11.237, 5.621, 26.058]]}, "work_of_adhesion_is_capped": "The calculated work to part is larger than the metal's own work of cohesion, so the work of adhesion is the latter. The work to part is the interface's, and a margin of under about 0.1 J/m² doesn't settle which would break first.", "notes_on_the_results": {"warnings": ["The first layer's atoms have moved sideways against one another by 1.3 Å in rms, so that layer has turned or rearranged under the rest of the film, and the results are for that structure. In PET-MAD this placing takes 1.75 J/m² to part, against a median of 1.55 for all 16.", "Relaxed from where they part, the two sides would give 2.38 J/m². The work to part is less, since a side lies lower when it's relaxed as it was first made.", "In every placing that PET-MAD tried, some atom left its layer, so this interface is not abrupt."]}, "run_times": ["search of a film's placings with PET-MAD (138 atoms): 125 s on 16 vCPUs (AMD EPYC).", "r²SCAN+rVV10 relaxation of a slab, 7 runs (48 to 138 atoms): 39 to 870 s each on 16 vCPUs (AMD EPYC)."]}